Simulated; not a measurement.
{"formula": "CrB2", "space_group": "P6_3/mmc", "property": "surface energy and work function", "of": {"face": "(1 0 -1 0)", "termination": "B (out of Cr2B3), with half a plane of B at 0.84 Å, Cr2B2 (out of Cr2B3) at 1.68 Å and Cr2B3 at 2.52 Å beneath it as cut"}, "method": {"name": "r²SCAN on a slab", "program": "dft", "known_error": "In our r²SCAN tests on four faces of Fe and Ni, work functions were 0.25 to 1.0 eV too low, and Fe's mean surface energy matched measurement; other magnets' are untested."}, "notes": ["The slab was started in the crystal's magnetic order, and no other was tried at the face.", "The surface stress is rough: in our test on one face of a metal, it went from 0.8 to 1.9 N/m with the mesh and the thickness.", "The moments are sizes, for each element's outermost atoms, however deep those lie. Each is within a sphere whose radius is about 0.4 of its atom's shortest bond, so a change in that bond at the face changes the value by that alone.", "The cut isn't flat, but goes round some atoms.", "The cut breaks 43.3 Cr–B (2.19 to 2.22 Å), 21.6 Cr–Cr (2.91 Å) and 10.8 B–B (1.68 to 1.79 Å) bonds per nm², for the two new faces together.", "The slab is bare and stoichiometric. A learned potential (PET-OMat) chose its cut and starting positions, from which r²SCAN relaxed it. A reconstruction may have been missed, and no other thickness was tried.", "The remaining notes are on the crystal's structure and ground state.", "r²SCAN puts the magnetic metals Cr, Fe and Co too low in energy beside many of their compounds, so one that has been made can seem unstable, most of all where that element is among its competing phases."], "caution": "The crystal's structure or ground state is in some doubt; see the notes after the results.", "values": {"surface_energy_J_per_m2": 3.2, "work_function_eV": 5.07, "tensile_surface_stress_averaged_over_directions_N_per_m": -2.8, "outer_atoms_move_out_from_slab_middle_A": {"B": -0.19}, "moment_within_spheres_of_topmost_atoms_μB": {"Cr": 0.79}, "their_moment_within_spheres_in_the_crystal_μB": {"Cr": 0.31}}, "measured": ["Measured on CrB2 (P6/mmm): work function 3.18 eV.", "Measured on CrB2 (P6/mmm): work function 3.1 eV (thermionic emission).", "Measured on CrB2 (P6/mmm): work function 3.2 eV (298 K)."], "structure": {"cell": {"a": 2.904, "c": 12.737}, "sites": [["Cr", "4f", "1/3", "2/3", 0.639], ["B", "2b", 0, 0, 0.25], ["B", "2c", "1/3", "2/3", 0.25], ["B", "4f", "1/3", "2/3", 0.025]], "relaxed_in": "r²SCAN", "starting_structure": "a guess, made by putting other elements into another crystal's structure, and relaxing or resizing it with learned potentials", "slab": {"atoms": 72, "thickness_A": 15.1, "surface_cell": {"a": 2.9, "b": 12.74, "gamma": 90.0}}}, "ground_state": {"method": "r²SCAN", "program": "dft", "energy_above_hull_meV_per_atom": 11, "magnetic_order": "antiferromagnetic", "kind_of_order_is_decided_in_this_method": false}, "notes_on_the_results": {"notes": ["The remaining notes are on the crystal's structure and ground state.", "The crystal lies 11 meV per atom above another structure of this formula, a measured one (COD 1510641) in space group P6/mmm.", "The magnetic order is undecided, since the lowest states are too close to rank with confidence. DFT often gives a metal weak moments that the real one lacks, so this one's may not be real."]}, "run_times": {"this_property": ["The learned potential PET-OMat, first guess at the structure, which DFT may not use (24 atoms): 10 s on 4 vCPUs (AMD EPYC).", "The learned potential PET-OMat, screening and relaxations of candidate slabs, 5 runs: from 49 s (at most 96 atoms, 1 face) to 5.0 min (at most 200 atoms, 7 faces) on 16 vCPUs, summing to 11 min.", "r²SCAN relaxation in a fixed cell, 4 runs (spin-polarised, cell with vacuum): from 35 s (24 atoms, 104 k-points, 5 steps) to 2.7 min (72 atoms, 39 k-points, 6 steps) on 16 vCPUs (AMD EPYC), summing to 6.1 min.", "r²SCAN single point, 7 runs (spin-polarised): from 29 s (24 atoms, 1,235 k-points) to 2.9 min (72 atoms, 76 k-points, cell with vacuum) on 16 vCPUs (AMD EPYC), summing to 8.4 min.", "Together these used 6.7 vCPU-hours.", "These runs were for 4 cuts of its faces together."]}}